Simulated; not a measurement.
{"formula": "LaNi2Al", "space_group": "Pmma", "property": "plasma frequency and Fermi velocity", "method": {"name": "r²SCAN", "program": "The DFT code and BoltzTraP2 26.3.1", "known_error": "In our tests on 28 metals, its plasma frequencies missed the measured ones by 13% in the median and were mostly too high, most of all in the magnets Fe and FeSn, at 1.7 and 2.6 times the measured."}, "notes": ["BoltzTraP2 interpolated the bands from 1596 irreducible k-points. The sums over the Fermi surface are at 300 K, without spin–orbit coupling. The plasma frequency is Drude's, unscreened. All electrons are taken to have one mean free path λ, which isn't calculated. Correlations that make electrons heavier are left out."], "values": {"plasma_frequency_eV": 3.69, "rms_fermi_velocity_1e5_m_per_s": 4.56, "resistivity_times_mean_free_path_1e-16_ohm_m2": 17.2, "lowest_plasma_frequency_eV": 3.39, "highest_plasma_frequency_eV": 3.89, "resistivity_times_mean_free_path_along_best_axis_1e-16_ohm_m2": 15.7, "resistivity_times_mean_free_path_along_worst_axis_1e-16_ohm_m2": 19.9}, "structure": {"cell": {"a": 5.219, "b": 4.058, "c": 6.774}, "sites": [["La", "2e", 0.25, 0, 0.2938], ["Ni", "2b", 0, 0.5, 0], ["Ni", "2e", 0.25, 0, 0.88], ["Al", "2f", 0.25, 0.5, 0.6879]], "relaxed_in": "r²SCAN", "starting_structure": "a calculated one from the Alexandria database"}, "ground_state": {"method": "r²SCAN", "program": "dft", "energy_above_hull_meV_per_atom": 53, "magnetic_order": "none"}, "notes_on_the_results": {"notes": ["The plasma frequency is 3.89 eV along b, 3.78 along a and 3.39 along c, with a root mean square of 3.69. On their own k-mesh, these sums have 0.45 states per eV and atom at the Fermi level.", "The resistivity times λ is 15.7 × 10⁻¹⁶ Ω m² along b, 16.5 along a and 19.9 along c, with a harmonic mean of 17.2.", "The remaining notes are on the crystal's structure and ground state.", "The crystal lies 53 meV per atom above another structure of this formula, one from Alexandria in space group R-3m."]}, "run_times": {"this_property": ["r²SCAN single point with band energies (8 atoms, 320 k-points, bands at 96 k-points): 23 s on 4 vCPUs (Intel Xeon).", "r²SCAN single point with band energies, 7 runs (8 atoms, 320 k-points): from 9 s (bands at 240 k-points) to 24 s (bands at 320 k-points) on 16 vCPUs (Intel Xeon), summing to 1.7 min.", "BoltzTraP2, band interpolation and Boltzmann transport, 4 runs (8 atoms, 7 bands): from 3 s (96 irreducible k-points) to 13 s (1,596 irreducible k-points) on 4 vCPUs (AMD EPYC), summing to 24 s.", "Together these used 31 vCPU-minutes."]}}